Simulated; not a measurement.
{"material": "amorphous Y₀.₉Er₀.₁O₁.₅ on 4H-SiC", "family": "amorphous insulators on GaN and silicon carbide", "design": {"channel": "4H-SiC", "host": "Y", "guest": "Er", "share": 0.1, "nitrogen": 0}, "what": "one cell of amorphous Y₀.₉Er₀.₁O₁.₅", "formula": "Er4Y36O60", "method": "Quenched from the melt with the learned potential PET-MAD, which also gave the vibrations, and relaxed with its cell in r²SCAN (our DFT code). The gap with vibrations is from one snapshot, so its difference from the gap at rest is noisy. A gap is at Γ. It passes over one filled level for every 20 anions, and up to as many empty ones that are spread over fewer than ten atoms. The optical permittivity is from r²SCAN in VASP.", "check_against_measurements": {"summary": "Barriers for holes were compared with 18 photoemission values from three groups, mostly of simple oxides on GaN. A change of insulator within one group's values was 0.63 eV off, against 1.03 eV for predicting no change, but among the metal oxides alone it was hardly better than predicting no change. Barriers for electrons failed the same check (1.6 eV off, no better than no change), and oxynitrides, the interface's own dipole and the other properties are unchecked.", "properties": {"barrier for holes": {"bar": "missed, with an error in a change of 0.63 eV, where 0.5 was allowed and predicting no change gives 1.03", "least_change_taken_as_resolved": "0.65 eV"}}, "failed": {"barrier for electrons": "an error in a change of 1.63 eV, against a bar of 0.50 and 1.60 for predicting no change"}}, "known_limit": "Against 12 measured cases on GaN and SiC, ten of this method's conduction edges were within about 0.8 eV, as often high as low. MgO's was about 3 eV too low, and that of an oxide of Al and Ti 1.5 eV too high. So a change in the barrier for electrons between insulators was no better than predicting none. Where our DFT code holds a lanthanide's 4f shell in the core, it uses pslibrary's PAW files with an added f projector. That projector was set by agreement with VASP, so a repeat in VASP isn't wholly independent.", "caveats": ["The learned potential treated Er as Y. DFT has Er with its 4f shell in the core, so the edges leave out any 4f levels.", "By our own rule, a cell is partly crystallised if its cations' strongest Bragg peak is over half a perfect crystal's. Glassy ones have 0.15 to 0.4 of it, and some lie between.", "The hybrid's gaps of these glasses can miss those of real films by about 2 eV either way. Silica's is 9.9 eV against a measured 8.9 (Afanas'ev and Stesmans, 2000), and MgO's barriers on GaN are 2.3 eV for holes and 0.1 for electrons, against a measured 1.2 and 2.8 (Supardan and colleagues, 2019)."], "quench_ps": 13.8, "partly_crystallised": false, "density_g_cm3": 5.329, "optical_permittivity_zz": 3.759, "gap_ev": {"r2scan": 4.142, "hse06": 5.135, "dielectric_dependent_pbe0": 6.014, "dielectric_dependent_pbe0_with_vibrations": 5.768}, "cations": {"Er": {"anions_around": 6.25, "median_bond_angstrom": 2.248}, "Y": {"anions_around": 6.222, "median_bond_angstrom": 2.285}}, "largest_force_left_ev_angstrom": 0.041, "structure_from_learned_potential": {"lattice_angstrom": [[11.535, 0.0, 0.0], [0.0, 11.535, 0.0], [0.0, 0.0, 11.535]], "sites_fractional": [["O", 0.0508, 0.2808, 0.3715], ["Y", 0.1157, 0.4114, 0.237], ["Y", 0.1818, 0.8674, 0.2044], ["Y", 0.4078, 0.3462, 0.2536], ["O", 0.9413, 0.4336, 0.6252], ["O", 0.9884, 0.2763, 0.8532], ["O", 0.757, 0.6952, 0.6701], ["Y", 0.6547, 0.7725, 0.3138], ["Y", 0.5802, 0.6804, 0.7536], ["Y", 0.8456, 0.376, 0.0499], ["O", 0.0022, 0.6855, 0.5474], ["O", 0.9247, 0.7366, 0.008], ["Y", 0.3105, 0.6807, 0.9358], ["Y", 0.6659, 0.2642, 0.5117], ["O", 0.6915, 0.5274, 0.8401], ["O", 0.441, 0.6042, 0.6463], ["O", 0.4462, 0.5437, 0.9113], ["O", 0.0482, 0.0066, 0.7292], ["Y", 0.8707, 0.5531, 0.4908], ["O", 0.984, 0.7602, 0.7723], ["Y", 0.1375, 0.6731, 0.6941], ["Er", 0.8206, 0.8895, 0.0464], ["O", 0.2509, 0.3141, 0.8666], ["O", 0.5124, 0.8612, 0.6586], ["O", 0.2287, 0.7931, 0.5775], ["Y", 0.8774, 0.2313, 0.3065], ["O", 0.9821, 0.2828, 0.1409], ["Y", 0.6044, 0.5789, 0.0198], ["O", 0.0381, 0.7704, 0.2954], ["Y", 0.0951, 0.4273, 0.9288], ["O", 0.2808, 0.5034, 0.3016], ["O", 0.9913, 0.961, 0.5038], ["Y", 0.3628, 0.4444, 0.7808], ["O", 0.7655, 0.2282, 0.6777], ["O", 0.202, 0.554, 0.8334], ["O", 0.4431, 0.3455, 0.6381], ["O", 0.0554, 0.0467, 0.2709], ["Y", 0.0597, 0.8942, 0.891], ["O", 0.2152, 0.5283, 0.564], ["O", 0.9223, 0.4918, 0.8959], ["O", 0.6765, 0.0065, 0.9717], ["Y", 0.1921, 0.1547, 0.3301], ["Y", 0.7721, 0.0992, 0.8417], ["O", 0.498, 0.6307, 0.3991], ["Y", 0.6709, 0.4639, 0.286], ["O", 0.5262, 0.8795, 0.415], ["Er", 0.1671, 0.9724, 0.5779], ["O", 0.592, 0.9656, 0.195], ["O", 0.0224, 0.5168, 0.3739], ["Er", 0.0109, 0.0982, 0.0821], ["O", 0.2918, 0.7653, 0.3478], ["O", 0.7662, 0.5332, 0.1173], ["Y", 0.4115, 0.7638, 0.5119], ["O", 0.4821, 0.1849, 0.1803], ["O", 0.4615, 0.7772, 0.8825], ["O", 0.7677, 0.6161, 0.3451], ["O", 0.9116, 0.0186, 0.9328], ["O", 0.7868, 0.3798, 0.4225], ["O", 0.7695, 0.8609, 0.4527], ["Y", 0.3732, 0.1834, 0.5643], ["O", 0.0454, 0.9097, 0.0832], ["O", 0.8114, 0.8106, 0.2132], ["O", 0.2935, 0.0459, 0.4484], ["O", 0.6898, 0.7548, 0.9442], ["O", 0.5502, 0.7206, 0.1484], ["Y", 0.9111, 0.9297, 0.3278], ["Y", 0.4034, 0.4772, 0.4978], ["Y", 0.841, 0.6588, 0.8598], ["Y", 0.142, 0.6637, 0.4167], ["O", 0.7968, 0.1302, 0.4486], ["Y", 0.3935, 0.6444, 0.2348], ["Y", 0.4596, 0.026, 0.3132], ["O", 0.2989, 0.0231, 0.2032], ["Y", 0.3247, 0.1327, 0.051], ["O", 0.1649, 0.0779, 0.9607], ["Y", 0.6407, 0.9609, 0.5491], ["O", 0.2245, 0.812, 0.8253], ["O", 0.2963, 0.2997, 0.4335], ["Y", 0.9203, 0.6522, 0.1789], ["Y", 0.3804, 0.9254, 0.792], ["O", 0.2429, 0.2703, 0.1765], ["Y", 0.5455, 0.8754, 0.0264], ["O", 0.1008, 0.2, 0.6013], ["O", 0.5378, 0.3704, 0.3991], ["O", 0.049, 0.5125, 0.0985], ["O", 0.8356, 0.0654, 0.1812], ["O", 0.5092, 0.4817, 0.1688], ["O", 0.7438, 0.2528, 0.9501], ["Y", 0.8861, 0.8257, 0.6166], ["O", 0.7369, 0.3011, 0.1972], ["O", 0.4277, 0.013, 0.95], ["O", 0.7874, 0.9865, 0.6782], ["Y", 0.833, 0.3811, 0.7718], ["Y", 0.1396, 0.1695, 0.7941], ["Er", 0.6627, 0.139, 0.115], ["O", 0.2952, 0.07, 0.6983], ["Y", 0.9191, 0.1136, 0.5969], ["O", 0.2824, 0.7392, 0.1055], ["O", 0.5387, 0.1176, 0.4907], ["Y", 0.0989, 0.3759, 0.5281]]}, "structure_after_r2scan": {"lattice_angstrom": [[11.341, 0.099, 0.166], [0.099, 11.457, -0.075], [0.166, -0.075, 11.585]], "sites_fractional": [["O", 0.047, 0.3049, 0.3833], ["Y", 0.1215, 0.4147, 0.2246], ["Y", 0.1838, 0.8773, 0.2069], ["Y", 0.4104, 0.3462, 0.2254], ["O", 0.9433, 0.4356, 0.6215], ["O", 0.9478, 0.2179, 0.7795], ["O", 0.758, 0.6723, 0.6274], ["Y", 0.6501, 0.7894, 0.3149], ["Y", 0.5963, 0.6715, 0.7372], ["Y", 0.8271, 0.383, 0.0519], ["O", 0.0082, 0.6872, 0.5462], ["O", 0.9469, 0.7653, 0.0319], ["Y", 0.288, 0.6331, 0.9604], ["Y", 0.6413, 0.2745, 0.5171], ["O", 0.7009, 0.5373, 0.8439], ["O", 0.4505, 0.5905, 0.6424], ["O", 0.4352, 0.5033, 0.9164], ["O", 0.0591, 0.9723, 0.7389], ["Y", 0.8607, 0.5604, 0.4951], ["O", 0.9682, 0.7381, 0.7846], ["Y", 0.1374, 0.6636, 0.6974], ["Er", 0.8035, 0.9057, 0.0589], ["O", 0.234, 0.3065, 0.7262], ["O", 0.5181, 0.8411, 0.6672], ["O", 0.2535, 0.7989, 0.6203], ["Y", 0.8712, 0.2605, 0.3146], ["O", 0.9767, 0.308, 0.1392], ["Y", 0.587, 0.5924, 0.0087], ["O", 0.0372, 0.7923, 0.2988], ["Y", 0.1166, 0.3948, 0.9153], ["O", 0.2844, 0.4997, 0.3051], ["O", 0.9883, 0.9557, 0.5132], ["Y", 0.378, 0.445, 0.754], ["O", 0.7389, 0.2353, 0.6743], ["O", 0.206, 0.5304, 0.8142], ["O", 0.4761, 0.3398, 0.6165], ["O", 0.0539, 0.0544, 0.2646], ["Y", 0.0545, 0.8733, 0.9036], ["O", 0.2133, 0.5355, 0.5516], ["O", 0.9354, 0.4587, 0.9043], ["O", 0.6698, 0.0172, 0.9739], ["Y", 0.1826, 0.1593, 0.3557], ["Y", 0.7842, 0.1043, 0.8455], ["O", 0.5058, 0.6211, 0.3937], ["Y", 0.6546, 0.485, 0.291], ["O", 0.519, 0.8827, 0.4259], ["Er", 0.1687, 0.9628, 0.5758], ["O", 0.5997, 0.9673, 0.1985], ["O", 0.0064, 0.5463, 0.321], ["Er", 0.0128, 0.1174, 0.0891], ["O", 0.2887, 0.7651, 0.3644], ["O", 0.7755, 0.5614, 0.0957], ["Y", 0.4138, 0.7541, 0.517], ["O", 0.4753, 0.1803, 0.1569], ["O", 0.4709, 0.737, 0.8983], ["O", 0.7672, 0.6311, 0.3401], ["O", 0.9203, 0.0169, 0.9553], ["O", 0.7678, 0.3978, 0.4285], ["O", 0.7626, 0.8707, 0.4626], ["Y", 0.3601, 0.1812, 0.5883], ["O", 0.1465, 0.9779, 0.0452], ["O", 0.8122, 0.836, 0.2257], ["O", 0.2987, 0.0468, 0.4594], ["O", 0.7054, 0.7698, 0.9564], ["O", 0.5496, 0.7288, 0.154], ["Y", 0.8991, 0.9579, 0.3443], ["Y", 0.3951, 0.4668, 0.4807], ["Y", 0.8543, 0.6469, 0.9099], ["Y", 0.1354, 0.6568, 0.4056], ["O", 0.8094, 0.1361, 0.4416], ["Y", 0.3927, 0.6493, 0.2394], ["Y", 0.4626, 0.0338, 0.3267], ["O", 0.3077, 0.0169, 0.2256], ["Y", 0.3052, 0.1083, 0.0622], ["O", 0.1558, 0.2071, 0.9627], ["Y", 0.6316, 0.9624, 0.5654], ["O", 0.2137, 0.7712, 0.8523], ["O", 0.2871, 0.2998, 0.4592], ["Y", 0.9107, 0.6738, 0.2083], ["Y", 0.3625, 0.8805, 0.7935], ["O", 0.2387, 0.2576, 0.1994], ["Y", 0.536, 0.8774, 0.0265], ["O", 0.1065, 0.1615, 0.5787], ["O", 0.5246, 0.3628, 0.3734], ["O", 0.1699, 0.4959, 0.0571], ["O", 0.8353, 0.0853, 0.1791], ["O", 0.5078, 0.4934, 0.1583], ["O", 0.7377, 0.2546, 0.9555], ["Y", 0.8863, 0.8235, 0.6244], ["O", 0.7235, 0.3178, 0.2011], ["O", 0.401, 0.9855, 0.9474], ["O", 0.7852, 0.9878, 0.6862], ["Y", 0.8279, 0.3795, 0.7608], ["Y", 0.1333, 0.1446, 0.7822], ["Er", 0.661, 0.149, 0.1144], ["O", 0.2943, 0.0434, 0.7087], ["Y", 0.9111, 0.1204, 0.5998], ["O", 0.2816, 0.738, 0.1163], ["O", 0.5352, 0.1171, 0.499], ["Y", 0.1173, 0.3604, 0.5601]]}, "run_times": ["r²SCAN and HSE06 on the channel's crystal in our DFT code (8 atoms): 8 s on 16 vCPUs (Intel Xeon).", "melt, quench and vibrations of the glass with PET-MAD, 6 runs (100 atoms): 1,072 to 1,211 s each on 4 vCPUs (Intel Xeon).", "r²SCAN relaxation of the glass in our DFT code, 6 runs (100 atoms): 222 to 445 s each on 16 vCPUs (AMD EPYC, Intel Xeon).", "levels of the glass in our DFT code, once with HSE06 and twice with dielectric-dependent PBE0, 6 runs (100 atoms): 214 to 324 s each on 16 vCPUs (AMD EPYC).", "melt and quench of the insulator on the channel with PET-MAD, 10 runs (275 atoms): 852 to 2,474 s each on 16 vCPUs (AMD EPYC, Intel Xeon).", "r²SCAN relaxation of the stack in our DFT code, 10 runs (371 atoms): 258 to 572 s each on 16 vCPUs (AMD EPYC, Intel Xeon)."]}